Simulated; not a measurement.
{"formula": "Na2MnHf2Se6", "space_group": "C2/m", "property": "Bader charges", "method": {"name": "r²SCAN+rVV10, with Bader's analysis of the density", "program": "our DFT code", "known_error": "In our tests on over 100 crystals, our DFT code's and VASP's mean charges of an element differed by 0.01 e in the median, and by about 0.3 e at most, in perchlorates, where our DFT code's match a calculation with all the electrons."}, "notes": ["A Bader charge is not an oxidation state: in a salt it's usually smaller, and in an alloy it also counts how the atoms share the space.", "Our own script averages the atoms' charges, and gives any maximum of the density on a bond between two like atoms of a non-metal or metalloid to those atoms.", "The values leave out spin–orbit coupling.", "The remaining notes are on the crystal's structure and ground state.", "Without a U, the gap in r²SCAN+rVV10 of a compound with moments on an open d shell can be several times too narrow.", "r²SCAN+rVV10 can choose the wrong magnetic order, or give one to a crystal that really has none."], "structure": {"cell": {"a": 6.628, "b": 11.546, "c": 7.258, "beta": 107.56}, "sites": [["Na", "4g", 0, 0.164, 0], ["Mn", "2c", 0, 0, 0.5], ["Hf", "4h", 0, 0.3329, 0.5], ["Se", "4i", 0.2676, 0, 0.2807], ["Se", "8j", 0.2427, 0.1693, 0.7203]], "relaxed_in": "r²SCAN+rVV10", "starting_structure": "a calculated one from the Alexandria database"}, "values": {"mean_charges_e": {"Na": 0.86, "Mn": 1.2, "Hf": 2.13, "Se": -1.2}, "mean_basin_volumes_Å3": {"Na": 9.4, "Mn": 12.4, "Hf": 13.1, "Se": 34.4}}, "ground_state": {"method": "r²SCAN+rVV10", "program": "our DFT code", "energy_above_hull_meV_per_atom": 7, "magnetic_order": "antiferromagnetic"}, "run_times": {"this_property": ["Our DFT code, r²SCAN+rVV10 single point with Bader charges (22 atoms, 90 k-points, spin-polarised): 85 s on 16 vCPUs (Intel Xeon)."]}}